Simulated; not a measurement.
{"formula": "AgCoCl4", "space_group": "P2/c", "property": "band gap", "method": {"name": "HSE06, without phonons or spin–orbit coupling", "program": "dft", "known_error": "In our tests on 44 magnetic insulators of 3d metals, HSE06 missed the measured gap, mostly an edge of absorption, by 0.7 eV on average, and was usually too wide."}, "notes": ["Whether the gap is direct is judged in the zone of the magnetic cell, which is twice as large as the crystal's primitive cell and folds its bands.", "HSE06 can hold up moments and open a false gap in a compound that is really a metal, as many with one d electron or a mixed valence are.", "The remaining notes are on the crystal's structure and ground state.", "r²SCAN+U+rVV10 can choose the wrong magnetic order, or give one to a crystal that really has none.", "With a U, an order of the d orbitals can distort a crystal far more than it really does."], "structure": {"cell": {"a": 6.033, "b": 3.672, "c": 12.725, "beta": 108.53}, "sites": [["Ag", "2a", 0, 0, 0], ["Co", "2e", 0, 0.4333, 0.25], ["Cl", "4g", 0.2296, 0.069, 0.8674], ["Cl", "4g", 0.252, 0.4142, 0.1367]], "relaxed_in": "r²SCAN+U+rVV10 (U = 2.3 eV on Co)", "starting_structure": "a calculated one from the Alexandria database"}, "values": {"band_gap_eV": 1.29, "gap_type": "indirect", "least_direct_gap_eV": 1.33, "sizes_of_the_largest_moments_within_atomic_spheres_μB": {"Co": 2.69, "Ag": 0.41, "Cl": 0.18}}, "ground_state": {"method": "r²SCAN+U+rVV10", "program": "dft", "energy_above_hull_meV_per_atom": 16, "band_gap_eV": 0.35, "magnetic_order": "antiferromagnetic"}, "notes_on_the_results": {"notes": ["The remaining notes are on the crystal's structure and ground state.", "The crystal's relaxation began in space group P-42c with 12 atoms in the primitive cell, and didn't keep that symmetry."]}, "run_times": {"this_property": ["HSE06 single point with band energies (24 atoms, 18 k-points, bands at 8 k-points, spin-polarised): 65 s on 16 vCPUs (AMD EPYC)."]}}